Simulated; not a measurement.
{"series": "cyclo[CH2CHCHCH2CHCHCHCH]* → cyclo[CH2CHCHCHCHCHCHCH]* + H*, on the clean faces of conductors", "what_changes": "the face", "about": "These values are gathered from the members' own records, and the series may have further members that aren't given here. A pair of members is compared in the methods that have both. The methods disagree on it if two put it in opposite orders, each by more than any stated margin, and it's otherwise too close to tell if one is within that margin. Signs are counted likewise. A percentage is null where the mean size is within the margin. Agreement between methods doesn't show that they're right.", "quantities": [{"quantity": "the reaction's energy, in eV", "methods_and_checks": ["Plane-wave PAW DFT. rev-vdW-DF2 made the structures and vibrations, from starts that learned potentials proposed, and r²SCAN+rVV10, optB88-vdW and RPBE are single points on those structures. optB88-vdW is close kin to rev-vdW-DF2, so their agreement shows little, and RPBE has no dispersion, so it binds large fragments too weakly. A star marks what is adsorbed. Each fragment is alone in its cell on a clean face, where a film that grows is crowded and rough. Energies are electronic, with no zero-point energy unless they say so. Against 9 binding energies of H, O and small molecules on Ru, Rh and Ir, derived from measurements, the mean absolute error was 0.33 eV (29% of the mean size) in rev-vdW-DF2, 0.49 (43%) in r²SCAN+rVV10, 0.33 (29%) in optB88-vdW and 0.29 (25%) in RPBE. In rev-vdW-DF2, all of them were too strong. RPBE's error is mostly that of NH₃ and two alkanes, which it binds too weakly or not at all. In rev-vdW-DF2, 7 differences between them of over 0.2 eV (0.61 on average) were 25% off, and 100% had the right sign. So rev-vdW-DF2 missed our pass mark (0.2 eV and 25%, with differences under 50% off and 85% right in sign). Trends between faces are barely tested. No measured case had a halogen, a precursor or a large ligand, or was on Mo or a compound."], "members": [{"member": "Cu(111)", "rev-vdW-DF2": -0.16, "r²SCAN+rVV10": -0.34, "optB88-vdW": -0.12, "RPBE": -0.02}, {"member": "Rh(100)", "rev-vdW-DF2": -0.48, "r²SCAN+rVV10": -0.57, "optB88-vdW": -0.46, "RPBE": -0.44}], "agreement": {"margin": 0.05, "all methods but RPBE": {"on_each_member's_sign": {"agree": 2, "disagree": 0}, "on_each_pair's_order": {"agree": 1, "disagree": 0}}, "all methods": {"on_each_member's_sign": {"agree": 1, "disagree": 0, "too_close_to_tell": 1}, "on_each_pair's_order": {"agree": 1, "disagree": 0}}, "r²SCAN+rVV10 against rev-vdW-DF2": {"on_each_member's_sign": {"agree": 2, "disagree": 0}, "on_each_pair's_order": {"agree": 1, "disagree": 0}, "mean_difference": -0.135, "mean_absolute_difference_as_percent_of_the_mean_size": 42.2, "mean_absolute_difference_in_changes_between_members_as_percent_of_their_mean_size": 28.1}, "optB88-vdW against rev-vdW-DF2": {"on_each_member's_sign": {"agree": 2, "disagree": 0}, "on_each_pair's_order": {"agree": 1, "disagree": 0}, "mean_difference": 0.03, "mean_absolute_difference_as_percent_of_the_mean_size": 9.4, "mean_absolute_difference_in_changes_between_members_as_percent_of_their_mean_size": 6.3}, "RPBE against rev-vdW-DF2": {"on_each_member's_sign": {"agree": 1, "disagree": 0, "too_close_to_tell": 1}, "on_each_pair's_order": {"agree": 1, "disagree": 0}, "mean_difference": 0.09, "mean_absolute_difference_as_percent_of_the_mean_size": 28.1, "mean_absolute_difference_in_changes_between_members_as_percent_of_their_mean_size": 31.3}}}, {"quantity": "the barrier, as the rise from the reactants to the highest of them, the top and the products, in eV", "methods_and_checks": ["Plane-wave PAW DFT. rev-vdW-DF2 made the structures and vibrations, from starts that learned potentials proposed, and r²SCAN+rVV10, optB88-vdW and RPBE are single points on those structures. optB88-vdW is close kin to rev-vdW-DF2, so their agreement shows little, and RPBE has no dispersion, so it binds large fragments too weakly. A star marks what is adsorbed. Each fragment is alone in its cell on a clean face, where a film that grows is crowded and rough. Energies are electronic, with no zero-point energy unless they say so. Against 15 barriers of small molecules on Ru, Rh, Ir and NiAl, derived from measurements (three are those of functionals that match molecular beams, one of them RPBE), the mean absolute error was 0.41 eV (46% of the mean size) in rev-vdW-DF2, 0.50 (55%) in r²SCAN+rVV10, 0.35 (39%) in optB88-vdW and 0.16 (18%) in RPBE. On average rev-vdW-DF2 put the 7 from the gas 0.56 eV (77%) too low, the 5 splittings on the surface 0.29 eV (31%) too low and the 3 recombinations 0.28 eV (22%) too high. In rev-vdW-DF2, 29 differences between them of over 0.2 eV (0.87 on average) were 58% off, and 86% had the right sign. So rev-vdW-DF2 missed our pass mark (0.2 eV and 25%, with differences under 50% off and 85% right in sign). RPBE met it. Trends between faces are barely tested. No measured case had a halogen, a precursor or a large ligand, or was on Mo or a silicide."], "members": [{"member": "Cu(111)", "rev-vdW-DF2": 0.74, "r²SCAN+rVV10": 0.85, "optB88-vdW": 0.71, "RPBE": 0.65}, {"member": "Rh(100)", "rev-vdW-DF2": 0.59, "r²SCAN+rVV10": 0.58, "optB88-vdW": 0.62, "RPBE": 0.61}], "agreement": {"margin": 0.05, "all methods but RPBE": {"on_each_member's_sign": {"agree": 2, "disagree": 0}, "on_each_pair's_order": {"agree": 1, "disagree": 0}}, "all methods": {"on_each_member's_sign": {"agree": 2, "disagree": 0}, "on_each_pair's_order": {"agree": 0, "disagree": 0, "too_close_to_tell": 1}}, "r²SCAN+rVV10 against rev-vdW-DF2": {"on_each_member's_sign": {"agree": 2, "disagree": 0}, "on_each_pair's_order": {"agree": 1, "disagree": 0}, "mean_difference": 0.05, "mean_absolute_difference_as_percent_of_the_mean_size": 9.0, "mean_absolute_difference_in_changes_between_members_as_percent_of_their_mean_size": 80.0}, "optB88-vdW against rev-vdW-DF2": {"on_each_member's_sign": {"agree": 2, "disagree": 0}, "on_each_pair's_order": {"agree": 1, "disagree": 0}, "mean_difference": 0.0, "mean_absolute_difference_as_percent_of_the_mean_size": 4.5, "mean_absolute_difference_in_changes_between_members_as_percent_of_their_mean_size": 40.0}, "RPBE against rev-vdW-DF2": {"on_each_member's_sign": {"agree": 2, "disagree": 0}, "on_each_pair's_order": {"agree": 0, "disagree": 0, "too_close_to_tell": 1}, "mean_difference": -0.035, "mean_absolute_difference_as_percent_of_the_mean_size": 8.3, "mean_absolute_difference_in_changes_between_members_as_percent_of_their_mean_size": 73.3}}}]}